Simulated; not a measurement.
{"formula": "Ca2Bi10O17", "space_group": "Cm", "property": "Bader charges", "method": {"name": "r²SCAN+rVV10, with Bader's analysis of the density", "program": "our DFT code", "known_error": "In our tests on over 100 crystals, our DFT code's and VASP's mean charges of an element differed by 0.01 e in the median, and by about 0.3 e at most, in perchlorates, where our DFT code's match a calculation with all the electrons."}, "notes": ["Sites are numbered by element in the order of the structure's list, and are given only where an element's atoms differ by 0.05 e or more.", "A Bader charge is not an oxidation state: in a salt it's usually smaller, and in an alloy it also counts how the atoms share the space.", "Our own script averages the atoms' charges, and gives any maximum of the density on a bond between two like atoms of a non-metal or metalloid to those atoms.", "The values leave out spin–orbit coupling.", "The remaining notes are on the crystal's structure and ground state.", "The gap in r²SCAN+rVV10 is typically 20 to 30% too narrow, by our tests."], "caution": "The crystal's structure or ground state is in some doubt; see the notes after the results.", "values": {"mean_charges_e": {"Ca": 1.64, "Bi": 1.82, "O": -1.26}, "charges_of_unlike_sites_e": {"Bi1": 1.83, "Bi2": 1.67, "Bi3": 1.84, "Bi4": 1.76, "Bi5": 1.76, "Bi6": 1.96, "Bi7": 1.81, "O1": -1.26, "O2": -1.26, "O3": -1.27, "O4": -1.23, "O5": -1.27, "O6": -1.25, "O7": -1.27, "O8": -1.26, "O9": -1.34, "O10": -1.28, "O11": -1.25, "O12": -1.27, "O13": -1.23}, "mean_basin_volumes_Å3": {"Ca": 12.3, "Bi": 21.6, "O": 15.2}}, "structure": {"cell": {"a": 13.419, "b": 8.014, "c": 9.525, "beta": 103.23}, "sites": [["Ca", "2a", 0, 0, 0], ["Ca", "2a", 0.5017, 0, 0.0031], ["Bi", "2a", 0.1204, 0, 0.6908], ["Bi", "2a", 0.4016, 0, 0.3582], ["Bi", "2a", 0.621, 0, 0.682], ["Bi", "2a", 0.9223, 0, 0.3465], ["Bi", "4b", 0.1457, 0.2457, 0.3308], ["Bi", "4b", 0.2501, 0.2565, -0.0026], ["Bi", "4b", 0.3641, 0.2327, 0.6902], ["O", "2a", 0.0566, 0, 0.277], ["O", "2a", 0.1634, 0, 0.9174], ["O", "2a", 0.2762, 0, 0.6397], ["O", "2a", 0.3719, 0, 0.1427], ["O", "2a", 0.4733, 0, 0.7335], ["O", "2a", 0.6697, 0, 0.9123], ["O", "2a", 0.6761, 0, 0.3899], ["O", "2a", 0.851, 0, 0.1319], ["O", "2a", 0.9578, 0, 0.7416], ["O", "4b", 0.1002, 0.2732, 0.1129], ["O", "4b", 0.1967, 0.2575, 0.7425], ["O", "4b", 0.3959, 0.2389, 0.912], ["O", "4b", 0.4964, 0.22, 0.3883]], "relaxed_in": "r²SCAN+rVV10", "starting_structure": "a calculated one from the Materials Project"}, "ground_state": {"method": "r²SCAN+rVV10", "program": "our DFT code", "energy_above_hull_meV_per_atom": 92, "magnetic_order": "none"}, "notes_on_the_results": {"notes": ["The remaining notes are on the crystal's structure and ground state.", "The crystal's relaxation moved far from the starting structure.", "Started from a learned potential's guess instead, DFT relaxes the crystal into another form, with space group Cm and 17.61 Å³ per atom, which is 22 meV per atom lower, and which the energy above the hull doesn't count."]}, "run_times": {"this_property": ["Our DFT code, r²SCAN+rVV10 single point with Bader charges (29 atoms, 84 k-points): 37 s on 16 vCPUs (AMD EPYC)."]}}